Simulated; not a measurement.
{"formula": "WO3", "space_group": "P2_1/c", "property": "point defect", "of": {"defect": "As on O's site", "site": ["O", "4e", 0.2482, 0.1849, 0.4941]}, "method": {"name": "DD-RSH-CAM supercell at one k-point, with the atoms relaxed from where r²SCAN left them after a search in PBEsol, and corrected for its size, with r²SCAN's changes of energy in a larger supercell of 160 atoms", "program": "VASP 6.6.1, with our DFT code for the band gap and the permittivities, and pydefect 0.10.1 for the correction", "known_error": "This sort of defect wasn't checked systematically, but donors' levels deeper than 0.1 eV were 0.4 eV from measured ones on average, and anion vacancies' 0.2 eV; those tests had no larger supercell and no relaxation in the hybrid. This method failed a later check on impurities of many sorts, though it would have passed without the cases in Ge. It missed 6 of 24 measured levels, and we allowed at most a fifth. With each missed one put at a band edge, it was off by 19% of the gap on average, and a guess of mid-gap by 28%. That leaves out 82 more, which it hadn't settled or hadn't been run for. Of the 17 in hosts other than Ge it missed 3, and was off by 14%, against that guess's 25%."}, "notes": ["VASP then relaxed the perfect cell and three of the defect's structures in DD-RSH-CAM, on the same lattice. The perfect cell's atoms moved by up to 0.13 Å, which gained 0.68 eV, and the defect's structures were given the same moves beforehand. The valence-band top is the perfect cell's highest level, moved by r²SCAN's step from its k-point to the true top. The gap of 3.98 eV is DD-RSH-CAM's by our DFT code on r²SCAN's structure, plus the 0.04 eV by which relaxing widened it at the cell's k-point. These values leave out spin–orbit coupling, which narrows the ground state's gap by 0.02 eV. DD-RSH-CAM's share of exact exchange falls from 100% at short range to 19% at long range, which is the inverse of the crystal's electronic permittivity, and is half way between at 0.4 Å. Where a band edge is made of d levels whose shell isn't full, DD-RSH-CAM's gap can be far too wide: by 1 to 3 eV in the monoxides from MnO to NiO (Liu et al., 2020, J. Phys.: Condens. Matter 32, 015502). In our tests it is 0.7 eV too wide in TiO₂, whose shell is empty, and in LiCoO₂, whose cobalt has no moment, it is 6.5 eV where HSE06 gives 4.2.", "The remaining notes are on the crystal's structure and ground state.", "The gap in r²SCAN is typically 20 to 30% too narrow, by our tests."], "caution": "Some of these results are doubtful; see the notes after them.", "structure": {"cell": {"a": 5.285, "b": 5.193, "c": 7.742, "beta": 91.37}, "sites": [["W", "4e", 0.2458, 0.2351, 0.2139], ["O", "4e", 0.0395, 0.5372, 0.2827], ["O", "4e", 0.2482, 0.1849, 0.4941], ["O", "4e", 0.4687, 0.5315, 0.7173]], "relaxed_in": "r²SCAN", "starting_structure": "a calculated one from the Materials Project"}, "values": {"host_band_gap_eV": 3.98, "stable_charges": null, "transition_levels": [{"charges": "+3/+2", "above_valence_band_eV": null, "below_conduction_band_eV": null}, {"charges": "+2/+1", "above_valence_band_eV": null, "below_conduction_band_eV": null}, {"charges": "+1/0", "above_valence_band_eV": null, "below_conduction_band_eV": null}]}, "ground_state": {"method": "r²SCAN", "program": "our DFT code", "energy_above_hull_meV_per_atom": 0, "magnetic_order": "none"}, "notes_on_the_results": {"notes": ["Charges from +3 to −1 were calculated, in a supercell of 64 atoms whose images lie 10.4 Å apart. There, at one mean-value k-point, away from Γ, VASP relaxed 93 defect structures with PBEsol, and then, with r²SCAN, the best at each charge that the defect held. A relaxation stops, often at its first step in the second functional, once it is predicted to gain under 4 meV more in the first or 8 meV in the second, and that gain is counted. One that runs out of steps may have up to 50 meV left. The size correction (after Kumagai and Oba) uses a static permittivity of 10 to 60 by axis. Each of three sites of O had its own search through the charges. The numbers here are for the site O2, on which the defect costs least in r²SCAN, to within 0.05 eV, at a charge of +3.", "With r²SCAN, VASP also relaxed the states that are stable or nearly so in a larger supercell, of 160 atoms whose images lie 13.9 Å apart, and corrected them likewise. That changed their energies by +0.27 eV at +3, +0.77 eV at +2 and +0.49 eV at +1. DD-RSH-CAM wasn't run in that cell, and its energies at those charges are given the same changes.", "As the Fermi level rises through the gap, the defect's charge seems to go from +3 to +2, then +1, then 0. (+3/+2) isn't settled: at a charge of +2, its electron might trap itself in so polar a crystal, and no distortion that would trap it was calculated. (+2/+1) isn't settled: at a charge of +2, its electron might trap itself in so polar a crystal, and no distortion that would trap it was calculated. (+1/0) isn't settled: at a charge of +1, a further electron may well be held like the one before it, but this method can't show by how much. It isn't known whether the defect can turn negative.", "Counting from the valence-band top, the study from r²SCAN's energies, in HSE06's gap of 3.1 eV, has (+3/+2) not settled; (+2/+1) not settled; (+1/0) not settled. Not all of that study's levels are settled.", "At a charge of +3, it has 2 O at 1.78 to 1.86 Å, where O had 1 W at 1.73 Å (of which 1 W is now 2.63 Å away), and lies 1.7 Å off the site.", "At a charge of +1 it can rearrange, but the best such structure that was found misses being stable by 0.28 eV where it comes nearest: it has 1 O at 1.86 Å, where O had 1 W at 1.73 Å (of which 1 W is now 2.63 Å away), and lies 1.1 Å off the site, and one O atom has moved 0.7 Å towards the defect's site.", "The defect's own relaxation in DD-RSH-CAM gained 0.23 eV at +3, 0.30 eV at +2 and 0.22 eV at +1.", "At a charge of +1 at least one starting structure didn't settle, or rearranged the whole cell, and is left out. Not every starting structure settled in the search for a distortion that traps an electron at a charge of +1, so a lower state at a charge of 0 may have been missed.", "The levels on the other sites are only for information, and are from r²SCAN's energies in the first supercell, counted from HSE06's valence-band top. On O1 it costs 0.41 eV more in mid-gap, and has (+3/+2) shallow, about 0.14 eV from the conduction-band bottom by a hydrogen-like model; (+2/+1) shallow, about 0.064 eV from the conduction-band bottom by a hydrogen-like model; (+1/0) shallow, about 0.016 eV from the conduction-band bottom by a hydrogen-like model, though not all of that is settled. On O3 it costs 0.45 eV more in mid-gap, and has (+3/+2) at 2.95 eV; (+2/+1) not settled; (+1/0) not settled, though not all of that is settled. So a lower state on another site may have been missed.", "These further numbers aren't settled. By DD-RSH-CAM's own states, at +3, +2 and +1, the metastable (+2/+1) lies 0.58 eV below the conduction-band bottom, and (+3/+2) lies 0.66 eV inside the conduction band.", "No charge more positive than +3 was calculated, though it may reach one, so a level may be missing. At a charge of +2 the larger supercell changed the energy by far more than is usual, so the two cells may have relaxed to different structures, and the energies and levels there are less sure. Only the nearest neighbours are listed, so longer bonds may be left out. An element's sites are numbered in the order in which the structure lists them.", "This defect has settled charges or levels only in r²SCAN, so no other functional confirms them."]}, "run_times": {"this_property": ["Our DFT code, r²SCAN DFPT permittivity and Born charges with their ground state (16 atoms, 72 k-points, further k-points of its own for the field's response): 39 s on 16 vCPUs (Intel Xeon).", "Our DFT code, RPA@r²SCAN dielectric matrix at one q-point with its ground state (16 atoms, 4 k-points, 886 empty bands, 150 eV screening cutoff): 13 s on 16 vCPUs (AMD EPYC).", "Our DFT code, DD-RSH-CAM single point (16 atoms, 48 k-points): 74 s on 16 vCPUs (Intel Xeon).", "Our DFT code, DD-RSH-CAM's screened stand-in single point with band energies (16 atoms, 48 k-points, bands at 4 k-points): 93 s on 16 vCPUs (AMD EPYC).", "Our DFT code, r²SCAN single point (16 atoms, 48 k-points): 5 s on 4 vCPUs (AMD EPYC).", "Our DFT code, HSE06 single point with band energies (16 atoms, 48 k-points, bands at 4 k-points): 72 s on 16 vCPUs (Intel Xeon).", "Our DFT code, r²SCAN single point with band energies (16 atoms, 96 k-points, bands at 4 k-points): 7 s on 4 vCPUs (AMD EPYC).", "Our DFT code, r²SCAN DFPT Γ-point phonons, permittivity and Born charges with their ground state (16 atoms, 72 k-points, further k-points of its own for the field's response): 84 s on 16 vCPUs (Intel Xeon).", "pydefect, finite-size charge corrections, 107 runs: 1 to 3 s each on 4 vCPUs (AMD EPYC), summing to 3.9 min.", "Its runs, timed or not, include those on the perfect crystal, and the semilocal search for the defect's structures."]}}